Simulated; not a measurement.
{"step": "SiH4* → SiH3* + H*", "covered_by": "PF3*, 2 in the cell, or 1.8 a nm²", "face": "CoSi₂(111)", "about": "Part of a network of reactions for the thermal atomic layer deposition of CoSi2 on itself. The slab was cut from the crystal at rev-vdW-DF2's lattice (a = 5.349 Å), and is 10.7 Å thick, with its lowest 50% of atoms held and Si outermost. In rev-vdW-DF2 it had the lowest surface energy of 18 endings of 9 low-index faces that aren't polar, each in its smallest cell, at chemical potentials midway between those of the film's equilibria with its two neighbouring solids. In rev-vdW-DF2's tests of this slab with Cl, CO and an adatom, a finer k-mesh than the energies' moved an energy of adsorption by up to 0.02 eV (1.6%), a wider cell (where the site was the same) by 0.01 eV (1.2%), and more held layers by 0.09 eV (7.5%), where the percentages are of those energies' mean size.", "method": "Plane-wave PAW DFT in our DFT code. rev-vdW-DF2 made the structures and vibrations, from starts that learned potentials proposed, and r²SCAN+rVV10, optB88-vdW and RPBE are single points on those structures. optB88-vdW is close kin to rev-vdW-DF2, so their agreement shows little. RPBE has no dispersion, so it binds large fragments too weakly, to the slab and to each other. A star marks what is adsorbed. Energies are electronic, with no zero-point energy unless they say so. PET-MAD ran with D3 dispersion. The slab is Co36Si72, with its lowest 54 atoms held, in a cell of 1.12 nm² by 27.5 Å, with a dipole correction. Its k-mesh is 2×2 shifted for structures and 3×3 shifted for energies, which are extrapolated from a Gaussian smearing of 0.2 eV. Each energy had a search for lower electronic states. rev-vdW-DF2's also tested for a magnet, and the other methods have spin only where it found one. In a bond or a structure the slab's atoms are marked (s) and the layer's (l), and z is from the slab's highest atom under the layer alone. Atoms count as bonded within 1.22 times the sum of their covalent radii plus 0.1 Å, and hollows of different stacking aren't told apart. Wavenumbers are with the slab held still, so by the reduced mass the stretch of a bond to one of its atoms is too low, by up to about half where that atom is much the lighter. The layer is held still too, so the stretch of a heavy atom's bond to one of its light atoms can be several times too low. The layer's copies are spectators, and whatever the equation names is added to them. Every structure has that same count, which stay whole on the slab but are arranged anew, and its energy is taken against the layer alone, as its own search arranged it, which needn't be the lowest way. What is added can squeeze the spectators into the rest of a small cell, which can cost more than on a wide face at this coverage. Only a metal atom that is added, bare or in a complex, may bond to spectators, and not if one of its ligands is their like. Any other bond to one counts as another species, and so as another step. Whether such a layer would form, or last at a process's temperature, isn't tested here. Each reactant and product is at its lowest found, in a cell of its own with the whole layer. But SiH4* was sought by landing the free molecule, so a lower form may lie behind a barrier. A path may pass through such a form, and the values still count from the given one.", "the_layer_alone_in_rev-vdW-DF2": {"copies_by_their_bonds": {"P to 1 Co": 2}}, "search": "The learned potential PET-MAD began 18 scans and 40 guesses with the bonds half made, tried tops in 160 further arrangements of the spectators, and refined the lowest. DFT tried 2 of its lowest paths, and a lower one may exist. Moves between sites, of the spectators too, are taken to be faster than the step.", "known_errors": ["Against 15 barriers of small molecules on Ru, Rh, Ir and NiAl, derived from measurements (three are those of functionals that match molecular beams, one of them RPBE), the mean absolute error was 0.41 eV (46% of the mean size) in rev-vdW-DF2, 0.50 (55%) in r²SCAN+rVV10, 0.35 (39%) in optB88-vdW and 0.16 (18%) in RPBE. On average rev-vdW-DF2 put the 7 from the gas 0.56 eV (77%) too low, the 5 splittings on the surface 0.29 eV (31%) too low and the 3 recombinations 0.28 eV (22%) too high. In rev-vdW-DF2, 29 differences between them of over 0.2 eV (0.87 on average) were 58% off, and 86% had the right sign. So rev-vdW-DF2 missed our pass mark (0.2 eV and 25%, with differences under 50% off and 85% right in sign). RPBE met it. Trends between faces are barely tested. No measured case had a halogen, a precursor or a large ligand, or was on Mo or a silicide.", "That check is of clean faces. Among spectators only two values were checked, water's binding among O on Ru and CO's barrier to burning among O on Rh (with 0.44 of a layer, against the measured 0.5), and the mean absolute error was 0.18 eV (20% of the mean size) in rev-vdW-DF2, 0.33 (37%) in r²SCAN+rVV10, 0.18 (21%) in optB88-vdW and 0.27 (30%) in RPBE. These are too few for a pass.", "A lower arrangement may exist. A fragment that is no step's reactant has seldom had such a start.", "Of 161 random states and tops on covered faces, a search twice as long from another seed found one lower by over 0.1 eV for 29 (18%), by 1.12 eV at most, and only a higher one for 25. It found one for 1 of the 2 that had none.", "In 14 random cases with no spin in the narrower cells, VASP's r²SCAN+rVV10 gave the saddles' heights over their two ends within 0.008 eV of this program's on average (1.0% of their mean size), and 0.04 eV at worst."], "outcome": "The top is a saddle that was converged on DFT's forces, with a negative curvature along its mode. DFT relaxations from its two sides gave the structures before and after it. Those could stop at 0.05 eV/Å, so either may be a shelf and no true minimum.", "top_above_the_reactants_eV": {"covered": {"rev-vdW-DF2": 0.54, "r²SCAN+rVV10": 0.44, "optB88-vdW": 0.61, "RPBE": 0.65, "range": "0.21 eV, 38% of their mean size (0.17 eV without RPBE)"}}, "top_above_the_free_molecule_eV": {"covered": {"rev-vdW-DF2": 0.29, "r²SCAN+rVV10": 0.2, "optB88-vdW": 0.3, "RPBE": 0.76, "range": "0.56 eV, 145% of their mean size (0.10 eV without RPBE)", "signs": "agree"}}, "top_above_the_products_eV": {"covered": {"rev-vdW-DF2": 1.39, "r²SCAN+rVV10": 1.67, "optB88-vdW": 1.27, "RPBE": 1.32, "range": "0.40 eV, 28% of their mean size (0.40 eV without RPBE)"}}, "reaction_energy_eV": {"covered": {"rev-vdW-DF2": -0.85, "r²SCAN+rVV10": -1.23, "optB88-vdW": -0.66, "RPBE": -0.68, "range": "0.57 eV, 67% of their mean size (0.57 eV without RPBE)", "signs": "agree"}, "clean": {"rev-vdW-DF2": -1.02, "r²SCAN+rVV10": -1.31, "optB88-vdW": -0.86, "RPBE": -0.82}}, "rates": {"about": "By transition-state theory, at kT/h over the highest in free energy of the top and the two sides, with no tunnelling, diffusion or count of equivalent paths. Where two fragments meet, a constant is per site, and is to be multiplied by both coverages. The adsorbate's atoms vibrate harmonically on a rigid slab, with imaginary modes and those under 50 cm⁻¹ raised to that, which understates the entropy of what is loosely bound. They leave out the layer's own vibrations and the entropy of its arrangements.", "°C": [200, 300, 400], "forward": {"rev-vdW-DF2_zero_point_change_to_the_top_eV": -0.04, "rev-vdW-DF2_prefactor_over_the_top_at_300_°C_per_s": "1.1e+12", "log10_rate_constant_per_s": {"rev-vdW-DF2": [6.7, 7.7, 8.3], "r²SCAN+rVV10": [7.8, 8.6, 9.1], "optB88-vdW": [6.0, 7.0, 7.8], "RPBE": [5.6, 6.7, 7.5], "range": [2.2, 1.9, 1.6], "range_without_RPBE": [1.8, 1.6, 1.3]}}, "backward": {"rev-vdW-DF2_zero_point_change_to_the_top_eV": -0.03, "rev-vdW-DF2_prefactor_over_the_top_at_300_°C_per_s": "1.1e+14", "log10_rate_constant_per_s": {"rev-vdW-DF2": [-0.6, 2.0, 3.8], "r²SCAN+rVV10": [-3.5, -0.4, 1.8], "optB88-vdW": [0.7, 3.1, 4.8], "RPBE": [0.1, 2.6, 4.4], "range": [4.2, 3.5, 3.0], "range_without_RPBE": [4.2, 3.5, 3.0]}}, "from_the_gas": {"about": "Of an ideal gas that is trapped at every collision, and then either leaves or takes this step, on 15 sites a nm². It assumes a free way to where the path begins, which may be a ready hole in the layer, so the real chance may be orders of magnitude lower.", "collisions_per_site_and_s_at_10_Pa": [14000.0, 13000.0, 12000.0], "log10_chance_per_collision_if_the_way_in_is_free": {"rev-vdW-DF2": [-4.6, -3.9, -3.4], "r²SCAN+rVV10": [-3.6, -3.1, -2.7], "optB88-vdW": [-4.6, -4.0, -3.4], "RPBE": [-9.6, -8.0, -6.9], "range": [6.0, 4.9, 4.2], "range_without_RPBE": [1.0, 0.9, 0.7]}}}, "in_rev-vdW-DF2": {"apart": {"SiH4*": "it lies clear of the slab", "H*": "H to 1 Co and 1 Si", "SiH3*": "Si to 1 Co and 3 Si"}, "along_the_path": {"before": {"eV_against_the_top_on_the_structures_mesh": -0.52, "parting_Si1–H5_Å": 1.49, "bonded": "it lies clear of the slab"}, "top": {"eV_against_the_top_on_the_structures_mesh": 0.0, "parting_Si1–H5_Å": 1.54, "bonded": "no bond to the slab"}, "after": {"eV_against_the_top_on_the_structures_mesh": -0.74, "parting_Si1–H5_Å": 2.07, "bonded": "Si to 1 Co and 2 Si; H to 1 Co and 1 Si"}}, "at_the_top": {"bonds_to_the_slab_Å": "none, and the nearest contact is 1.99 Å", "own_bonds_Å": {"Si1–H2": 1.49, "Si1–H3": 1.49, "Si1–H4": 1.49, "Si1–H5": 1.54}, "bader_charge_e": 0.03, "bader_charges_e": {"Si1": 2.56, "H2": -0.64, "H3": -0.64, "H4": -0.63, "H5": -0.61}, "work_function_eV": {"the_layer_alone": 5.28, "with_it": 4.92}, "wavenumbers_cm-1": "145i 31 51 95 159 181 794 801 838 900 903 1663 2149 2176 2186", "to_the_nearest_spectators_Å": ["H3–F(l) 4.14", "Si1–F(l) 4.83"], "structure_Å": "Si1 0.00 0.00 2.80; H2 -1.32 0.66 3.02; H3 -0.12 -1.48 2.76; H4 1.01 0.44 3.81; H5 0.51 0.47 1.42; F(l) -0.96 -5.53 2.59; F(l) -4.25 -2.28 2.59"}}, "notes": ["On the clean face, the Si–H distance is already 2.01 Å in the minimum before the saddle, which is past what counts as a bond. ", "The two faces' tops are bound in unlike ways, so their difference includes a change of path.", "Where a top lies below the reactants or the products, the barrier is only the rise to the higher of those.", "In RPBE the reactant lies above the free molecule at this structure, so barriers and rates from that state mean little there."], "run_times": ["a search for a fragment's layers with the learned potential PET-MAD (144 atoms): 6,274 s on 16 vCPUs (AMD EPYC).", "anneals by molecular dynamics, and relaxations with a learned potential, and not DFT (116 atoms): 152 s on one shared H100.", "relaxations with a learned potential, and not DFT (116 atoms): 1 s on one shared H100.", "rev-vdW-DF2 relaxation of a slab in our DFT code, 3 runs (116 atoms): 50 to 92 s each on 16 vCPUs (AMD EPYC, Intel Xeon).", "rev-vdW-DF2 single point on a slab in our DFT code, with a search for lower electronic states, 3 runs (116 to 121 atoms): 21 to 415 s each on 16 vCPUs (AMD EPYC).", "a search for a fragment's poses with the learned potential PET-MAD (113 atoms): 238 s on 16 vCPUs (AMD EPYC).", "a search for a step's saddles with the learned potential PET-MAD, 2 runs (113 to 121 atoms): 2,460 to 3,603 s each on 16 vCPUs (AMD EPYC).", "a search for a fragment's poses among spectators with the learned potential PET-MAD (121 atoms): 428 s on 16 vCPUs (Intel Xeon).", "rev-vdW-DF2 search for a saddle and its ends in our DFT code, with the learned potential PET-MAD choosing the steps (121 atoms): 1,423 s on 16 vCPUs (Intel Xeon).", "r²SCAN+rVV10 single point on a slab in our DFT code, with a search for lower electronic states, 2 runs (116 to 121 atoms): 209 to 544 s each on 16 vCPUs (AMD EPYC, Intel Xeon).", "optB88-vdW single point on a slab in our DFT code, with a search for lower electronic states, 2 runs (116 to 121 atoms): 100 to 156 s each on 16 vCPUs (AMD EPYC, Intel Xeon).", "RPBE single point on a slab in our DFT code, with a search for lower electronic states, 2 runs (116 to 121 atoms): 39 to 58 s each on 16 vCPUs (AMD EPYC).", "rev-vdW-DF2 force constants of an adsorbate by finite differences in our DFT code (121 atoms): 468 s on 16 vCPUs (AMD EPYC)."]}